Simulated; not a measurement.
{"formula": "BaCaMg2Rh", "space_group": "P4/mmm", "property": "electric field gradients and quadrupole couplings", "method": {"name": "r²SCAN", "program": "dft", "known_error": "These runs use the DFT code's usual PAW data, as the ground state did."}, "notes": ["The gradients are for atoms at rest. Vzz is the tensor's principal value of largest size. A coupling is the size of eQVzz/h, for the isotope's tabulated quadrupole moment Q (Stone, IAEA, INDC(NDS)-0833, 2021)."], "caution": "Some of these results are doubtful; see the notes after them.", "values": {"sites": {"Ba": {"Vzz_1e21_V_per_m2": -2.24, "asymmetry": 0.04, "isotope": "137Ba", "quadrupole_coupling_size_MHz": 12.8, "highest_NQR_line_MHz": 6.39}, "Ca": {"Vzz_1e21_V_per_m2": -4.72, "asymmetry": 0.01, "isotope": "43Ca", "quadrupole_coupling_size_MHz": 4.65, "highest_NQR_line_MHz": 0.997}, "Mg": {"Vzz_1e21_V_per_m2": -3.24, "asymmetry": 0.14, "Vzz_axis": "at right angles to c (towards a neighbouring Rh)", "isotope": "25Mg", "quadrupole_coupling_size_MHz": 15.6, "highest_NQR_line_MHz": 4.66}, "Rh": {"Vzz_1e21_V_per_m2": 8.91, "asymmetry": 0.1}}}, "structure": {"cell": {"a": 5.264, "c": 5.339}, "sites": [["Ba", "1a", 0, 0, 0], ["Ca", "1c", 0.5, 0.5, 0], ["Mg", "2e", 0, 0.5, 0.5], ["Rh", "1d", 0.5, 0.5, 0.5]], "relaxed_in": "r²SCAN", "starting_structure": "a calculated one from the Alexandria database"}, "ground_state": {"method": "r²SCAN", "program": "dft", "energy_above_hull_meV_per_atom": null, "magnetic_order": "antiferromagnetic"}, "notes_on_the_results": {"notes": ["Among the atoms of Mg, Vzz lies along 2 different directions.", "At Ba, Ca and Rh, a coarser mesh of k-points may change the gradient by up to a quarter, or by 0.04 × 10²¹ V/m² where it is small.", "The gradients are those of the magnetic state, whose order, uneven filling of the orbitals or slight distortion can give a site a gradient or an asymmetry that the structure's symmetry forbids. Where it makes a site's atoms differ, the largest is given. Vzz runs from −3.24 to −3.12 at Mg. An NQR line leaves out the hyperfine field of that order, which would split it.", "The remaining notes are on the crystal's structure and ground state.", "Only some starts reach its moments, and DFT often gives such a metal moments that the real one lacks, so this one's may not be real.", "We don't give the energy above the hull, which is in doubt."]}, "run_times": {"this_property": ["r²SCAN single point with electric field gradients (10 atoms, 1,352 k-points, spin-polarised): 3.3 min on 16 vCPUs (Intel Xeon).", "r²SCAN single point with electric field gradients on a coarser k-mesh as a check (10 atoms, 648 k-points, spin-polarised): 6.2 min on 16 vCPUs (Intel Xeon).", "Together these used 2.5 vCPU-hours."]}}